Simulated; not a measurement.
{"formula": "Sc3Fe2Zn", "space_group": "P4/mmm", "property": "magnetic ground state among collinear orders", "method": {"name": "r²SCAN", "program": "dft", "known_error": "On metals of V to Ni other than oxides and halides in our tests, it told rightly whether a magnet has a net moment or is an antiferromagnet in 82 of 96, made strong magnets' net moments 14% too large on average, and gave moments to 13 of 22 that have no magnetic order. Its competing phases and elements may have used any of our builds. Put on one zero, their energies agreed within 0.13 meV per atom in nine of ten, but about one magnetic run in fifty ended in another state."}, "notes": ["The moments are spins alone, and a site's is that within a sphere whose radius is about 0.4 of its atom's shortest bond.", "A label such as Sc1 counts that element's sites, in the structure's order.", "The polarisation is averaged over about 0.1 eV.", "Moments that are too large can reverse the polarisation's sign, as they do in iron.", "r²SCAN puts the magnetic metals Cr, Fe and Co too low in energy beside many of their compounds, so one that has been made can seem unstable, most of all where that element is among its competing phases.", "In our tests r²SCAN made most magnetic metals' net moments too large, a few by over half. A weak moment can be several times too large, and even a large one may not be real."], "caution": "Some of these results are doubtful; see the notes after them.", "structure": {"cell": {"a": 3.348, "c": 9.393}, "sites": [["Sc", "1a", 0, 0, 0], ["Sc", "2g", 0, 0, 0.3201], ["Fe", "2h", 0.5, 0.5, 0.1417], ["Zn", "1d", 0.5, 0.5, 0.5]], "relaxed_in": "r²SCAN", "starting_structure": "a calculated one from the Alexandria database"}, "values": {"magnetic_order": "ferromagnetic", "kind_of_order_is_decided_in_this_method": false, "net_moment_μB_per_formula_unit": 3.05, "magnetisation_T": 0.34, "site_moments_μB": {"Sc1": -0.4, "Sc2": -0.32, "Fe": 2.58, "Zn": -0.05}, "spin_polarisation_at_fermi_level_percent": 8, "list_of_orders": [{"order": "parallel spins", "energy_meV_per_magnetic_atom": 0}, {"order": "spins opposed in none of the Fe–Fe pairs at 2.67 Å, none at 3.35 Å and all at 6.74 Å", "energy_meV_per_magnetic_atom": 1.4}, {"order": "spins opposed in none of the Fe–Fe pairs at 2.67 Å, 1/4 at 3.35 Å and none at 6.74 Å", "energy_meV_per_magnetic_atom": 97}, {"order": "spins opposed in none of the Fe–Fe pairs at 2.67 Å, half at 3.35 Å and all at 6.74 Å", "energy_meV_per_magnetic_atom": 107}, {"order": "spins opposed in all of the Fe–Fe pairs at 2.67 Å, none at 3.35 Å and none at 6.74 Å", "energy_meV_per_magnetic_atom": 234}]}, "ground_state": {"method": "r²SCAN", "program": "dft", "energy_above_hull_meV_per_atom": 130}, "notes_on_the_results": {"notes": ["By their coarse meshes of k-points, the list's energies can be several meV off.", "The magnetic order is undecided, since the lowest states are too close to rank with confidence. One of them has opposed spins and no net moment, and the values are for another. The opposed moments on Sc are too small to count in the order's name, and over 0.5 μB they would make it ferrimagnetic.", "This is the lowest state found from 15 collinear starts. The list's distances and energies, per Fe, are from rougher runs with fewer k-points, on the structure relaxed from parallel spins. With the two compared states relaxed and with the full k-points, the best other state lies 1.5 meV per Fe higher. The list leaves out further states, from +128 up."]}}